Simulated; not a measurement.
{"formula": "Mg2TiAu3", "space_group": "P4/mmm", "property": "plasma frequency and Fermi velocity", "method": {"name": "r²SCAN", "program": "Our DFT code and BoltzTraP2 26.3.1", "known_error": "In our tests on 28 metals, its plasma frequencies missed the measured ones by 13% in the median and were mostly too high, most of all in the magnets Fe and FeSn, at 1.7 and 2.6 times the measured."}, "notes": ["BoltzTraP2 interpolated the bands from 264 irreducible k-points. The sums over the Fermi surface are at 300 K, without spin–orbit coupling. The plasma frequency is Drude's, unscreened. All electrons are taken to have one mean free path λ, which isn't calculated. Correlations that make electrons heavier are left out.", "These are the figures of the magnetic order that is given, and can change much with that order.", "The remaining notes are on the crystal's structure and ground state.", "r²SCAN can give a metal moments that are too large, or that the real one lacks, and can choose the wrong order."], "values": {"plasma_frequency_eV": 5.3, "rms_fermi_velocity_1e5_m_per_s": 6.45, "resistivity_times_mean_free_path_1e-16_ohm_m2": 12.2, "lowest_plasma_frequency_eV": 3.65, "highest_plasma_frequency_eV": 5.95, "resistivity_times_mean_free_path_along_best_axis_1e-16_ohm_m2": 9.88, "resistivity_times_mean_free_path_along_worst_axis_1e-16_ohm_m2": 22.6}, "structure": {"cell": {"a": 3.149, "c": 10.489}, "sites": [["Mg", "2g", 0, 0, 0.3333], ["Ti", "1a", 0, 0, 0], ["Au", "1d", 0.5, 0.5, 0.5], ["Au", "2h", 0.5, 0.5, 0.1655]], "relaxed_in": "r²SCAN", "starting_structure": "a calculated one from the Alexandria database"}, "ground_state": {"method": "r²SCAN", "program": "our DFT code", "energy_above_hull_meV_per_atom": 21, "magnetic_order": "antiferromagnetic"}, "repeats": [{"of": "a sum over the Fermi surface", "report": ["Fermi surface at 300 K, on the structure that our DFT code relaxed, by BoltzTraP2 on VASP's bands in r²SCAN without spin–orbit coupling.", "The plasma frequency is 5.94 eV in the ab plane and 3.59 along c, with a root mean square of 5.27. The root-mean-square velocity is 6.44 × 10⁵ m/s. On its own k-mesh and at 300 K, this sum has 0.44 states per eV and atom at the Fermi level.", "With one mean free path for all electrons, the resistivity times that path is 9.90 × 10⁻¹⁶ Ω m² in the ab plane and 23.3 along c, with a harmonic mean of 12.3.", "Each run chooses its own uniform k-mesh, which here has 2,646 points, so part of any difference from another run may be the mesh's."], "run_times": {"this_calculation": ["BoltzTraP2, band interpolation and Boltzmann transport, 3 runs (12 atoms, 18 bands): from 13 s (63 irreducible k-points) to 21 s (120 irreducible k-points) on 4 vCPUs, summing to 54 s."]}}], "notes_on_the_results": {"notes": ["The plasma frequency is 5.95 eV in the ab plane and 3.65 along c, with a root mean square of 5.30. On their own k-mesh, these sums have 0.45 states per eV and atom at the Fermi level.", "The resistivity times λ is 9.88 × 10⁻¹⁶ Ω m² in the ab plane and 22.6 along c, with a harmonic mean of 12.2."]}, "run_times": {"this_property": ["Our DFT code, r²SCAN single point with band energies, 5 runs (12 atoms, 484 k-points, spin-polarised): from 21 s (bands at 63 k-points) to 47 s (bands at 320 k-points) on 16 vCPUs (AMD EPYC), summing to 2.8 min.", "BoltzTraP2, band interpolation and Boltzmann transport, 3 runs (12 atoms, 18 bands): from 18 s (63 irreducible k-points) to 20 s (264 irreducible k-points) on 4 vCPUs (AMD EPYC), summing to 56 s.", "Together these used 49 vCPU-minutes."]}}